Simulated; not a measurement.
{"film": "amorphous Al₃O₃N", "guest": "La", "method": "Plane-wave PAW DFT in our DFT code, at Γ, in fixed periodic cells with one added atom of the guest. Many starts were proposed by a learned potential, and r²SCAN found every structure here, with a cutoff of 330 eV, coarse grids and a held total spin. Energies are single points at those structures, with a free spin and the program's search for lower electronic states, in r²SCAN, r²SCAN+rVV10 and PBEsol at 570 eV, and in HSE06 and DD-PBE0 at 510 eV. (The cutoffs are smooth, and the program's warnings quote their upper ends, 10% higher.) Another method may prefer another site, spin or path than r²SCAN's. DD-PBE0 is PBE0 with 1/ε∞ of exact exchange, here 0.31. A full shell with a wide gap was tested for a magnetic state only in r²SCAN. There is no spin–orbit coupling, and no thermal or zero-point term. A cell's highest filled and lowest empty Kohn–Sham levels are given where they lie at the guest, shifted for its images, which can put them outside the gap.", "cells": "The film is modelled by 6 periodic cells, with no surface, which were chosen from 12 for a low energy and a wide gap. First the learned potential PET-MAD-S 1.6 quenched them from the melt at a median rate of about 60 K/ps, with springs to keep hot anions from pairing. r²SCAN, in an earlier build of our DFT code, then aged each by keeping whichever of over 100 local disturbances lowered it, and r²SCAN+rVV10 relaxed it to zero stress. This record uses 2 of them.", "check_against_measurements": "We found no measured energy of solution or charge level to check these against. Ten ions' bonds in silica, two silicate glasses and As₂Se₃ were a mean of 3.7% from those in X-ray absorption, and mostly too long, which missed our mark of 3%. The measured ions have compensating charges nearby, which these lack, and six are in a glass of another composition.", "known_errors": "Cells scatter by a median 0.14 eV, and in 10 trials another seed's first search moved the stablest energy by a mean of 0.15 eV (each about 6% of a typical one), and at worst by 0.65 eV. In cells four times as large, 9 energies at charge +1 moved by a mean of 0.02 eV (about 1%), 16 at +2 by 0.10 eV (2%), and 10 at higher charges by 0.25 eV (5%), and at worst by 0.53 eV. About a tenth of charged sites have a potential that is centred away from the guest, and can be further off. VASP's r²SCAN, at the same structures, differed from 21 energies of solution by a mean of 0.04 eV (1.5%). A search twice as hard found a site over 0.1 eV lower for 16 of 81 charges, and ended that much higher for 3. Real films have rarer and deeper sites, and other defects, than a few small cells do, and their density may differ.", "film_alone": {"atoms_in_a_cell": {"Al": 48, "N": 16, "O": 48}, "density_g_per_cm3": 3.19, "r²SCAN_permittivity_at_Γ_as_a_median_of_three_cells": {"static": 8.93, "optical": 3.19}, "gap_at_Γ_eV": {"r²SCAN": 3.8, "r²SCAN+rVV10": 3.74, "PBEsol": 3.14, "HSE06": 4.7, "DD-PBE0": 5.99}}, "definitions": "An energy of solution is that of moving one atom from its own crystal (fcc La, relaxed in each semilocal method on a dense mesh), or from the vacuum, to the lowest site found in a cell. Any electrons go to or from the middle of that method's gap. A real contact sets another Fermi level, and each eV higher adds the charge × 1 eV, so a negative energy needn't mean that the metal dissolves. A charge is the whole cell's, and needn't be the guest's oxidation state. Its images are corrected by Kumagai and Oba's scheme. Charges from 0 to +3 were tried. A learned potential relaxed over 100 starts in a cell, in its voids and its bonds, and at each charge r²SCAN relaxed the lowest few and some others. The guest replaces no atom, so a slow reaction with the film could end lower. A charge has values only if r²SCAN leaves no loose electron, hole or spin in the film in at least half of the cells, though the film's own bonds may take up or give a pair of electrons. A level under 0 or over the gap lies in a band. Two of the film's atoms count as bonded up to 0.33 Å over their covalent radii's sum, unless both are Si, Ge, B or P and they share two or more N, O or C neighbours. A bond is listed as broken or made only if their distance also changes by over 0.5 Å, and a metal's contacts with metals, Si or Ge aren't listed.", "references'_moments_μB": {"the_free_atom": {"r²SCAN": 3.0, "r²SCAN+rVV10": 3.0, "PBEsol": 1.0, "HSE06": 1.0, "DD-PBE0": 1.0}}, "methods_agree_on": {"the_sign_from_its_crystal": true, "the_sign_from_the_free_atom": true}, "doubts": ["Some of these results are doubtful; see the notes after them."], "notes_on_the_results": {"doubts": ["At charge +2 in cell 2, in r²SCAN, r²SCAN+rVV10, PBEsol, HSE06 and DD-PBE0, an electron lies in the film, away from the guest.", "At charge +2 in cell 2, the program questions the state or energy in HSE06 and DD-PBE0 (gap_may_close)."]}, "run_times": ["relaxations with a learned potential, and not DFT, 16 runs (113 atoms): 5 to 25 s each on one shared H100.", "relaxations at each charge, in r²SCAN at the searches' cutoff, in our DFT code, 2 runs (113 atoms): 531 to 811 s each on 16 vCPUs (AMD EPYC, Intel Xeon 6975P-C).", "single points in r²SCAN, then r²SCAN+rVV10, then PBEsol, with the search for lower states, in our DFT code, 8 runs (112 to 113 atoms): 37 to 441 s each on 8 vCPUs (AMD EPYC, AMD EPYC 9755, Intel Xeon).", "single points in HSE06, then DD-PBE0, with the search for lower states, in our DFT code, 2 runs (112 atoms): 12 to 13 s each on one H200.", "single points in HSE06, then DD-PBE0, with the search for lower states, in our DFT code, 6 runs (113 atoms): 14 to 27 s each on one H100.", "relaxations of the film with the guest taken out, in r²SCAN at the searches' cutoff, in our DFT code, 2 runs (112 atoms): 260 to 462 s each on 4 vCPUs (AMD EPYC 9755, Intel Xeon).", "single points in r²SCAN, with the search for lower states, in our DFT code, 2 runs (112 atoms): 113 to 127 s each on 8 vCPUs (AMD EPYC, AMD EPYC 9755).", "relaxations at each charge, in r²SCAN at the searches' cutoff, in our DFT code (113 atoms): 272 s on 4 vCPUs (Intel Xeon).", "the free atom in r²SCAN, in our DFT code (1 atoms): 119 s on 8 vCPUs (AMD EPYC).", "the free atom in r²SCAN+rVV10, in our DFT code (1 atoms): 150 s on 8 vCPUs (AMD EPYC).", "the free atom in PBEsol, in our DFT code (1 atoms): 238 s on 8 vCPUs (AMD EPYC).", "the free atom in HSE06, in our DFT code (1 atoms): 66 s on 8 vCPUs (AMD EPYC).", "the free atom in DD-PBE0, in our DFT code (1 atoms): 221 s on 8 vCPUs (AMD EPYC).", "the guest's own crystal, relaxed in r²SCAN, in our DFT code (1 atoms): 37 s on 8 vCPUs (AMD EPYC).", "the guest's own crystal, relaxed in r²SCAN+rVV10, in our DFT code (1 atoms): 22 s on 8 vCPUs (AMD EPYC).", "the guest's own crystal, relaxed in PBEsol, in our DFT code (1 atoms): 11 s on 8 vCPUs (AMD EPYC)."]}